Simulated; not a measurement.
{"formula": "C10H10N4O4S2", "space_group": "P2_1/c", "property": "refractive index and optical absorption", "method": {"name": "r²SCAN+rVV10 by independent particles, moved to HSE06's gap, without excitons, local fields, phonons or spin–orbit coupling", "program": "dft", "known_error": "In our tests on three crystals of molecules or rare-gas atoms the refractive index was 6 to 9% too high, partly because their relaxed cells are denser than the measured ones."}, "notes": ["Local fields, which are strong in a molecule or a molecular ion, would lower the index most along its bonds, and can halve the birefringence, though they hardly changed a carbonate's.", "The onsets rest on HSE06's gap, which is too narrow in such crystals, and leave out excitons, which lower a real edge and so take back much of that error, or reverse it. In our two tests, that gap lay 0.3 and 0.4 eV above the measured edge of absorption.", "Coordinates of k are in the reciprocal axes of the conventional cell.", "The remaining notes are on the crystal's structure and ground state.", "In a crystal of molecules, the gap in r²SCAN+rVV10 was typically 35 to 45% narrower than by G₀W₀ in our tests."], "structure": {"cell": {"a": 5.262, "b": 7.823, "c": 14.112, "beta": 98.82}, "sites": [["C", "4e", 0.0193, 0.0149, 0.4513], ["C", "4e", 0.0994, 0.0312, 0.9813], ["C", "4e", 0.1127, 0.6249, 0.1122], ["C", "4e", 0.237, 0.5243, 0.8252], ["C", "4e", 0.3079, 0.135, 0.0369], ["H", "4e", 0.1138, 0.0109, 0.9063], ["H", "4e", 0.2703, 0.707, 0.1012], ["H", "4e", 0.3452, 0.6612, 0.9531], ["H", "4e", 0.4192, 0.5368, 0.7109], ["H", "4e", 0.4745, 0.1866, 0.6923], ["O", "4e", 0.3279, 0.1406, 0.1274], ["O", "4e", 0.4532, 0.215, 0.9887], ["N", "4e", 0.2144, 0.5702, 0.9146], ["N", "4e", 0.4047, 0.5919, 0.7754], ["S", "4e", 0.0099, 0.1284, 0.2812]], "relaxed_in": "r²SCAN+rVV10", "starting_structure": "a measured one from the Crystallography Open Database"}, "values": {"refractive_index_at_long_wavelengths": 1.9, "electronic_permittivity": 3.62, "refractive_index_at_589_nm": 1.98, "refractive_index_at_589_nm_by_polarisation": {"along b": 1.88, "at 23° from a": 1.9, "at 14° from c": 2.15}, "birefringence_at_long_wavelengths": 0.248, "birefringence_at_589_nm": 0.268, "abbe_number": 14, "onset_of_direct_absorption_at_1_per_μm_eV": 3.48, "onset_above_band_gap_eV": 0.12, "onset_of_direct_absorption_at_10_per_μm_eV": 3.64, "direct_absorption_at_589_nm_per_μm": 0, "efficiency_of_an_ideal_solar_cell_0.5_μm_thick_by_direct_absorption_percent": 1.3}, "ground_state": {"method": "r²SCAN+rVV10", "program": "dft", "energy_above_hull_meV_per_atom": 183, "magnetic_order": "none"}, "notes_on_the_results": {"notes": ["Every transition is moved up by 0.82 eV, which makes the least direct gap 3.48 eV, as in HSE06. The band gap in HSE06 is 3.35 eV, and without phonons nothing is absorbed between the two.", "The transition across r²SCAN+rVV10's least direct gap, at a point near k = (0.5, 0.42, 0), is weak: its Kane energy 2|p|²/m is 0.32 eV, as a mean over polarisations. That is summed over the 2 transitions within about 0.03 eV of the lowest. The first transition at that point whose mean Kane energy is 1 eV or more lies 0.63 eV higher.", "Some polarisation reaches 1 per μm at 3.48 eV, and at 3.56 eV all of them do, a spread of 0.09 eV. The first polarisation lies along b and the last at 23° from c, 90° apart.", "Up to 10 eV, the mean ε₂, smoothed by 0.1 eV, has 7 peaks, of which the lowest in energy and the most prominent are 1.8 at 3.7 eV, 4.5 at 4.2 eV, 3.3 at 5.0 eV and 3.7 at 5.5 eV."]}, "run_times": {"this_property": ["HSE06 single point with band energies (60 atoms, 20 k-points, bands at 8 k-points): 64 s on 32 vCPUs (Intel Xeon).", "r²SCAN+rVV10 single point with independent-particle optics (60 atoms, 30 k-points, 248 bands, k·p interpolation between the k-points): 30 s on 16 vCPUs (AMD EPYC).", "r²SCAN+rVV10 single point with independent-particle optics (60 atoms, 30 k-points, 1 k-point for the optics, 83 empty bands): 36 s on 16 vCPUs (Intel Xeon).", "Together these used 52 vCPU-minutes."]}}